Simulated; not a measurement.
{"formula": "FeIr", "space_group": "R-3m", "property": "magnetic ground state among collinear orders", "method": {"name": "r²SCAN", "program": "dft", "known_error": "On metals of V to Ni other than oxides and halides in our tests, it told rightly whether a magnet has a net moment or is an antiferromagnet in 82 of 96, made strong magnets' net moments 14% too large on average, and gave moments to 13 of 22 that have no magnetic order. Its competing phases and elements may have used any of our builds. Put on one zero, their energies agreed within 0.13 meV per atom in nine of ten, but about one magnetic run in fifty ended in another state."}, "notes": ["The moments are spins alone, and a site's is that within a sphere whose radius is about 0.4 of its atom's shortest bond.", "The values with spin–orbit coupling rest on a further run, with no atom moved and the spins started along c. All the others leave it out.", "r²SCAN puts the magnetic metals Cr, Fe and Co too low in energy beside many of their compounds, so one that has been made can seem unstable, most of all where that element is among its competing phases.", "Plain r²SCAN's moments in the antiferromagnetic metals that we tested were about right where the measured ones are large, but 1 to 2 μB too high where those are about 2 μB or less. Plain r²SCAN also gives moments, small or large, to many metals that have no magnetic order."], "caution": "Some of these results are doubtful; see the notes after them.", "structure": {"cell": {"a": 2.69, "c": 12.742}, "sites": [["Fe", "3a", 0, 0, 0], ["Ir", "3b", 0, 0, 0.5]], "relaxed_in": "r²SCAN", "starting_structure": "a calculated one from the Materials Project"}, "values": {"magnetic_order": "antiferromagnetic", "kind_of_order_is_decided_in_this_method": true, "net_moment_μB_per_formula_unit": 0.0, "site_moments_μB": {"Fe": [3.06, -3.06]}, "with_spin_orbit": {"sizes_of_spin_moments_μB": {"Fe": 3.05}}, "without_it_on_the_same_k_points": {"sizes_of_spin_moments_μB": {"Fe": 3.07}}, "list_of_orders": [{"order": "the ground state's order (spins opposed in none of the Fe–Fe pairs at 2.71 Å, all at 4.54 Å and none at 4.69 Å)", "energy_meV_per_magnetic_atom": -111}, {"order": "spins opposed in 1/3 of the Fe–Fe pairs at 2.71 Å, 1/6 at 4.54 Å and 2/3 at 4.69 Å", "energy_meV_per_magnetic_atom": -27}, {"order": "spins opposed in 2/3 of the Fe–Fe pairs at 2.71 Å, 1/3 at 4.54 Å and 2/3 at 4.69 Å", "energy_meV_per_magnetic_atom": -18.9}, {"order": "parallel spins", "energy_meV_per_magnetic_atom": 0}]}, "ground_state": {"method": "r²SCAN", "program": "dft", "energy_above_hull_meV_per_atom": 80}, "notes_on_the_results": {"notes": ["By their coarse meshes of k-points, the list's energies can be several meV off.", "The crystal lies 80 meV per atom above another structure of this formula, one built by analogy with a form of FeRh, in space group Pm-3m.", "Spins are parallel out to 2.69 Å, and opposed in all of the Fe–Fe pairs at 4.52 Å and in none at 4.66 Å. The spins form alternating (001) layers, 4.2 Å apart.", "This is the lowest state found from ten collinear starts. The list's distances and energies, per Fe, are from rougher runs with fewer k-points, on the structure relaxed from parallel spins. With the two compared states relaxed and with the full k-points, this state lies 119 meV per Fe below parallel spins. The list leaves out further states, from +30 up."]}}